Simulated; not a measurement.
{"formula": "FeTi3V2(PO4)6", "space_group": "R3", "property": "Bader charges", "method": {"name": "r²SCAN+U (U = 2.5 eV on Fe, 1.4 eV on Ti and 1 eV on V), with Bader's analysis of the density", "program": "our DFT code", "known_error": "In our tests on over 100 crystals, our DFT code's and VASP's mean charges of an element differed by 0.01 e in the median, and by about 0.3 e at most, in perchlorates, where our DFT code's match a calculation with all the electrons."}, "notes": ["Sites are numbered by element in the order of the structure's list, and are given only where an element's atoms differ by 0.05 e or more.", "A Bader charge is not an oxidation state: in a salt it's usually smaller, and in an alloy it also counts how the atoms share the space.", "Our own script averages the atoms' charges, and gives any maximum of the density on a bond between two like atoms of a non-metal or metalloid to those atoms.", "The remaining notes are on the crystal's structure and ground state.", "In our tests on oxides, the gap in r²SCAN with a U missed measured ones by 0.5 eV on average, and was about as often too wide as too narrow.", "r²SCAN+U can choose the wrong magnetic order, or give one to a crystal that really has none."], "caution": "The crystal's structure or ground state is in some doubt; see the notes after the results.", "structure": {"cell": {"a": 8.609, "c": 20.574}, "sites": [["Fe", "3a", 0, 0, -0.0002], ["Ti", "3a", 0, 0, 0.2108], ["Ti", "3a", 0, 0, 0.5025], ["Ti", "3a", 0, 0, 0.715], ["V", "3a", 0, 0, 0.3583], ["V", "3a", 0, 0, 0.8587], ["P", "9b", 0.0372, 0.3701, 0.7716], ["P", "9b", 0.0432, 0.6718, 0.2738], ["O", "9b", -0.0017, 0.8082, 0.6687], ["O", "9b", 0.0043, 0.1904, 0.1651], ["O", "9b", 0.0204, 0.1831, 0.7818], ["O", "9b", 0.0195, 0.838, 0.2807], ["O", "9b", 0.1234, 0.4574, 0.7092], ["O", "9b", 0.1644, 0.6973, 0.2154], ["O", "9b", 0.1627, 0.6941, 0.5954], ["O", "9b", 0.1624, 0.4906, 0.1037]], "relaxed_in": "r²SCAN+U (U = 2.5 eV on Fe, 1.4 eV on Ti and 1 eV on V)", "starting_structure": "a calculated one from the Materials Project"}, "values": {"mean_charges_e": {"Fe": 1.6, "Ti": 2.47, "V": 1.66, "P": 3.9, "O": -1.49}, "charges_of_unlike_sites_e": {"O1": -1.45, "O2": -1.43, "O3": -1.5, "O4": -1.5, "O5": -1.54, "O6": -1.45, "O7": -1.54, "O8": -1.5}, "mean_basin_volumes_Å3": {"Fe": 9.2, "Ti": 6.9, "V": 11.6, "P": 2.8, "O": 15.2}}, "ground_state": {"method": "r²SCAN+U", "program": "our DFT code", "energy_above_hull_meV_per_atom": 24, "magnetic_order": "ferromagnetic", "kind_of_order_is_decided_in_this_method": false}, "notes_on_the_results": {"notes": ["The remaining notes are on the crystal's structure and ground state.", "The magnetic order is undecided, since the lowest states are too close to rank with confidence."]}, "run_times": {"this_property": ["Our DFT code, r²SCAN+U single point with Bader charges (36 atoms, 128 k-points, spin-polarised): 1.7 min on 16 vCPUs (AMD EPYC)."]}}